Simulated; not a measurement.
{"property": "core-level binding energies and their shifts (XPS)", "surface": "amorphous Ta₂O₅ with 4.7 OH per nm²", "species": "What this step leaves on the surface.", "step": "First ligand exchange, on amorphous Ta₂O₅ with 4.7 OH per nm²: Ta(NMe₂)₅ binds at O–H and loses NMe₂ as HNMe₂", "equation": "O–H* + Ta(NMe₂)₅ → O–Ta(NMe₂)₄* + HNMe₂", "notation": "A star marks what is bound to the surface. NMe₂ is dimethylamido.", "molecules": ["Ta(NMe₂)₅, pentakis(dimethylamido)tantalum (PDMAT)", "HNMe₂, dimethylamine"], "structure_from": "r²SCAN+rVV10 in our DFT code relaxed it, after a search with a learned potential. In that functional the step's energy is -1.96 eV, where a negative one is downhill. That doesn't show that the step occurs, and the product may have lower forms.", "series": ["Core levels after a step on several surfaces: Ta(NMe₂)₅ binds at X–H and loses NMe₂ as HNMe₂, changing the surface", "Core levels after a step on amorphous Ta₂O₅ with 4.7 OH per nm²: TaL₅ binds at O–H and loses L as HL, changing the ligand L", "Core levels after a step on amorphous Ta₂O₅ with 4.7 OH per nm²: Ta(NMe₂)₅ loses one NMe₂ after another, the first as it arrives from the gas, changing the number of ligands already lost"], "slab": "The slab was cut from a glass that the learned potential PET-MAD-S 1.6 quenched from the melt, and that r²SCAN+rVV10 relaxed to zero stress. Its lower part is held, and carries three split water molecules. That potential placed the water, and annealed the slab, and r²SCAN+rVV10 then chose among several forms. Here its cell has 66 O, 25 Ta, 35 H, 8 C and 4 N in all, on 1.27 nm², which makes 0.79 of the added species per nm². This is one patch of 1.3 nm² of one glass, whose sites differ from each other and from other patches'. The clean face is metastable, as a rearranged form of a slab of 102 atoms lies about 1.0 eV lower in r²SCAN+rVV10.", "definition": "A binding energy is the energy that takes one electron out of that atom's core shell, with the other electrons relaxed and the nuclei held, as in the main line of an X-ray photoelectron spectrum (XPS). It counts from the clean face's vacuum level, with the substrate's own lines held where they are on the clean face, as spectra are aligned in practice. A measured spectrum counts from the sample's Fermi level, and so lies several eV lower, so it's the distances between the lines here, the substrate's included, that compare with one. A shift is this line less the other, so that a positive one is a higher binding energy. Its initial-state part is the change in the depth of the shell's Kohn–Sham level without a hole, and its final-state part is the rest, which is negative where the hole is better screened. Satellites, multiplets and vibrations are left out.", "method": "Plane-wave PAW DFT in VASP 6.6.1, in r²SCAN, HSE06 and PBEsol, all on that one structure, with a cutoff of 450 eV, real-space projectors, Gaussian smearing of 0.05 eV, the Γ point, and the Coulomb kernel cut off across the vacuum. The PAW files are O, Ta_pv, H, C and N_GW. Each energy is the difference of two self-consistent total energies, with and without the hole (ΔSCF). The hole is spherical and has no spin, and the rest of the core is frozen. The runs have no spin. The electron leaves the slab. Our own classical correction turns the thin slab, with a hole in every cell, into a thick solid with one hole. It treats the hole as a charge in a layered dielectric (after Komsa and Pasquarello, Phys. Rev. Lett. 110, 095505, 2013), whose permittivity is the slab's own answer to a field in r²SCAN. With a hole the bands' fillings are held, with few or no empty bands, so VASP's warnings of too few bands and of their order are expected. The energy is minimised until a step gains under 3 meV, or for at most 16 steps (twice, if those still gain over 30), in PBEsol from the ground state's orbitals, and then in each other functional from the last one's. That aims at the state which grows out of the ground state, though where the hole pulls an empty level down, electrons can drift into it. Charges are Bader's, from critic2, and count the hole's own. They're only a rough guide to a shift, since a hole makes its atom's basin swell, and the border between two atoms of one element moves easily. So a species' gain of Bader electrons overstates what the hole draws from the slab, most of all where its atom is bonded to the surface. A bond here is a distance within about 0.4 Å of the sum of two covalent radii.", "scale": "The calculation gives only differences, so each functional is made to match one measured line of each element, which no shift depends on: Ta 4f7/2 at 21.6 eV from the Fermi level in tantalum (as given by the X-Ray Data Booklet), with HSE06 made to match r²SCAN on TaCl5 gas instead; N 1s at 405.52 eV in NH3 gas (as given by Jana and Herbert, 2023); C 1s at 290.84 eV in CH4 gas (as given by Wang and Chong, 2025); O 1s at 539.9 eV in H2O gas (as given by Ozaki et al., 2016). ", "known_errors": "Our lab check was on OH, water and small molecules on oxides, half of them on TiO₂. r²SCAN missed 14 measured shifts between two lines of one element in one sample by 0.30 eV on average, or 11% of their mean size (HSE06 by 0.31 eV and PBEsol by 0.29 eV), and by 1.1 at most, and had the right sign in 14 of the 14 of 0.2 eV or more. It missed 4 distances between lines of unlike elements by 0.34 eV on average, or 0.16% (HSE06 by 0.26 eV and PBEsol by 0.53 eV), and by 0.5 at most. That met our own marks. It had no case like this one, with such a species on this sort of substrate, so these values' errors may be larger. A transition metal's own line in a compound is less sure: r²SCAN missed 6 measured shifts of Ti, Cr, Fe and Co between gases by 0.45 eV on average, or 18% (HSE06 by 0.30 eV). The scale of Ta is set in a metallic crystal, and carries over to other materials less well. On such scales r²SCAN's binding energies of gases were off from measurements by -0.1 to +0.1 eV for Sn, -1.2 to -0.3 eV for Ti, -1.1 to -0.3 eV for Cr, +0.3 to +0.4 eV for Fe and +0.2 to +0.9 eV for Co (at most 0.3%), and no other element was tested. A distance between such a line and another element's has that error too, and shifts between like compounds should be surer. On the molecules by which we chose the PAW files, r²SCAN's shifts differed on average from those of all-electron PySCF, whose whole core relaxes, by 0.19 eV for Ta (6%; 3 molecules; 0.07 eV in the final-state part alone), 0.04 eV for N (1%; 8 molecules; 0.02 eV in the final-state part alone), 0.05 eV for C (1%; 10 molecules; 0.03 eV in the final-state part alone) and 0.03 eV for O (2%; 8 molecules; 0.05 eV in the final-state part alone). In tests on a few insulators and semiconductors, a line moved by 0.03 eV on average and 0.16 at most with the holes twice as far apart, at the same coverage (21 holes, in PBEsol); by 0.03 eV on average and 0.10 at most with a thicker slab (9 holes, in PBEsol); by 0.01 eV on average and 0.08 at most with a finer k-mesh (15 holes, in PBEsol); by 0.03 eV on average and 0.13 at most with a cutoff of 600 eV and exact projectors (9 holes, in r²SCAN). Between our thin slabs of one compound, the distance of the substrate's own lines from each other varies by up to about 0.4 eV (0.7 in SrTiO₃). No shift of a surface species from a free molecule was checked against measurements, and such a one also has the error of the face's vacuum level. The lines are for this coverage, and include the field of the species in the other cells. In three PBEsol tests outside metals, a quarter of the coverage moved a line by 0.14 to 0.37 eV, or 14 to 27% of the species' change to the vacuum level. A line also depends on its structure: bonds 0.02 Å shorter moved one molecule's Hf 4f by 0.22 eV.", "substrate": {"about": "Its own lines are of a hole on one atom near the clean slab's middle, which is only 6 Å under its outermost atoms, moved by their initial-state shifts to the mean of that element's atoms there.", "binding_energy_eV": {"Ta 4f7/2": {"r²SCAN": 31.09, "HSE06": 31.19, "PBEsol": 30.48}, "O 1s": {"r²SCAN": 535.23, "HSE06": 535.32, "PBEsol": 535.34}}, "standard_deviation_of_those_atoms'_levels_in_r²SCAN_eV": {"Ta": 0.24, "O": 0.39}, "electronic_permittivity_in_the_slab's_middle_in_r²SCAN": 4.7, "change_of_the_vacuum_level_from_the_clean_face's_in_r²SCAN_eV": -0.26}, "lines": [{"line": "Ta 4f7/2", "atom": "Ta1", "which_is": "Ta in C8H24N4Ta, bonded to 4 N, and to 2 O of the surface", "atoms_like_it_with_itself": 1, "bond_lengths_ang": {"N": [1.99, 2.0, 2.04, 2.14], "surface O": [2.06, 2.32]}, "height_over_the_clean_face's_outermost_heavy_atom_ang": 0.2, "binding_energy_eV": {"r²SCAN": 29.37, "HSE06": 29.38, "PBEsol": 28.82}, "shifts": [{"from": "the substrate's own line", "eV": {"r²SCAN": -1.72, "HSE06": -1.81, "PBEsol": -1.66}, "initial-state_part_in_r²SCAN_eV": -1.46, "final-state_part_in_r²SCAN_eV": -0.26}, {"from": "free Ta(NMe2)5's Ta bonded to 5 N", "eV": {"r²SCAN": -0.01, "HSE06": 0.04, "PBEsol": -0.08}, "initial-state_part_in_r²SCAN_eV": 0.89, "final-state_part_in_r²SCAN_eV": -0.9}], "in_r²SCAN": {"bader_charge_without_and_with_the_hole_e": [2.66, 2.38], "species'_gain_of_bader_electrons_with_the_hole": 0.23, "correction_for_the_hole's_images_already_included_eV": 2.84}}, {"line": "N 1s", "atom": "N2", "which_is": "N in C8H24N4Ta, bonded to 2 C and Ta", "atoms_like_it_with_itself": 4, "bond_lengths_ang": {"C": [1.46, 1.46], "Ta": [2.14]}, "hydrogen_bonds": ["accepted from O, 1.84 Å from the H"], "height_over_the_clean_face's_outermost_heavy_atom_ang": 0.4, "binding_energy_eV": {"r²SCAN": 402.28, "HSE06": 402.35, "PBEsol": 402.44}, "shifts": [{"from": "free Ta(NMe2)5's N bonded to 2 C and Ta (the mean of 5 such atoms, at 402.88 eV in r²SCAN, which lie from 402.74 to 403.32)", "eV": {"r²SCAN": -0.6, "HSE06": -0.59, "PBEsol": -0.61}, "initial-state_part_in_r²SCAN_eV": 0.4, "final-state_part_in_r²SCAN_eV": -1.0}], "in_r²SCAN": {"bader_charge_without_and_with_the_hole_e": [-1.26, -1.19], "species'_gain_of_bader_electrons_with_the_hole": 0.16, "range_of_the_like_atoms'_initial-state_shifts_from_this_one_eV": [-0.27, 0.14], "correction_for_the_hole's_images_already_included_eV": 2.82}}, {"line": "C 1s", "atom": "C3", "which_is": "C in C8H24N4Ta, bonded to 3 H and N", "atoms_like_it_with_itself": 8, "bond_lengths_ang": {"H": [1.09, 1.1, 1.1], "N": [1.46]}, "height_over_the_clean_face's_outermost_heavy_atom_ang": -0.1, "binding_energy_eV": {"r²SCAN": 289.73, "HSE06": 289.77, "PBEsol": 289.67}, "shifts": [{"from": "free Ta(NMe2)5's C bonded to 3 H and N", "eV": {"r²SCAN": -0.94, "HSE06": -0.91, "PBEsol": -0.98}, "initial-state_part_in_r²SCAN_eV": 0.16, "final-state_part_in_r²SCAN_eV": -1.1}], "in_r²SCAN": {"bader_charge_without_and_with_the_hole_e": [0.33, -0.76], "species'_gain_of_bader_electrons_with_the_hole": 0.1, "range_of_the_like_atoms'_initial-state_shifts_from_this_one_eV": [-0.35, 0.3], "correction_for_the_hole's_images_already_included_eV": 2.77}}, {"line": "O 1s", "atom": "O4", "which_is": "surface O bonded to H and Ta, and to Ta of the species", "atoms_like_it_with_itself": 1, "bond_lengths_ang": {"H": [0.96], "Ta": [2.04], "species Ta": [2.32]}, "height_over_the_clean_face's_outermost_heavy_atom_ang": 0.0, "binding_energy_eV": {"r²SCAN": 536.64, "HSE06": 536.69, "PBEsol": 536.59}, "shifts": [{"from": "the substrate's own line", "eV": {"r²SCAN": 1.4, "HSE06": 1.38, "PBEsol": 1.25}, "initial-state_part_in_r²SCAN_eV": 0.37, "final-state_part_in_r²SCAN_eV": 1.03}], "in_r²SCAN": {"bader_charge_without_and_with_the_hole_e": [-1.26, -0.89], "correction_for_the_hole's_images_already_included_eV": 2.72}}, {"line": "O 1s", "atom": "O5", "which_is": "surface O bonded to 2 Ta, and to Ta of the species", "atoms_like_it_with_itself": 1, "bond_lengths_ang": {"Ta": [2.02, 2.15], "species Ta": [2.06]}, "height_over_the_clean_face's_outermost_heavy_atom_ang": -1.8, "binding_energy_eV": {"r²SCAN": 535.23, "HSE06": 535.32, "PBEsol": 535.3}, "shifts": [{"from": "the substrate's own line", "eV": {"r²SCAN": 0.0, "HSE06": 0.0, "PBEsol": -0.04}, "initial-state_part_in_r²SCAN_eV": -0.01, "final-state_part_in_r²SCAN_eV": 0.01}], "in_r²SCAN": {"bader_charge_without_and_with_the_hole_e": [-1.26, -0.79], "correction_for_the_hole's_images_already_included_eV": 2.61}}], "agreement_of_the_functionals": {"shifts_whose_sign_they_agree_on": 4, "shifts_whose_sign_they_disagree_on": 0, "other_shifts_within_0.1_eV_of_zero_in_one_or_more": 2, "their_mean_span": "0.09 eV, or 12% of the shifts' mean size"}, "clean_face's_top_atoms'_binding_energies_in_r²SCAN_eV": ["O bonded to H and Ta, 1.2 Å deep: 535.55", "O bonded to H and Ta, 0.3 Å deep: 537.35", "Ta bonded to 5 O, 3.6 Å deep: 30.95", "O bonded to H and 2 Ta, 1.8 Å deep: 536.95", "O bonded to 2 Ta, 3.0 Å deep: 535.31", "Ta bonded to 6 O, 2.8 Å deep: 30.89", "O bonded to 3 Ta, 2.8 Å deep: 535.59"], "structure": {"about": "In Å, with z along the outward normal. The atoms with lines are numbered, and the rest of the species and the slab's nearest atoms follow.", "cell_ang": [[11.128, 0.0, 0.0], [-0.443, 11.412, 0.0], [0.0, 0.0, 26.0]], "atoms": ["Ta1 0.00 0.00 0.00", "N2 -1.40 -1.61 0.20", "C3 -1.26 -2.99 -0.24", "O4 -1.98 1.20 -0.20", "O5 -0.40 0.35 -1.99", "C -2.50 -1.56 1.16", "H -2.20 -3.38 -0.63", "H -0.50 -3.06 -1.02", "H -0.99 -3.64 0.61", "H -2.56 -0.59 1.66", "H -2.36 -2.31 1.95", "H -3.47 -1.78 0.68", "C -0.63 1.76 2.43", "N -0.25 0.45 1.93", "C -0.07 -0.49 3.02", "H -0.65 2.48 1.61", "H 0.08 2.11 3.19", "H -1.62 1.73 2.90", "H 0.79 -0.22 3.65", "H 0.09 -1.50 2.64", "H -0.96 -0.52 3.67", "C 1.68 -2.58 0.54", "N 1.48 -1.32 -0.13", "C 2.67 -1.02 -0.94", "H 0.86 -2.81 1.22", "H 2.61 -2.56 1.13", "H 1.79 -3.41 -0.18", "H 2.96 -1.90 -1.52", "H 2.48 -0.21 -1.64", "H 3.52 -0.75 -0.31", "C 2.20 1.93 0.95", "N 1.30 1.57 -0.14", "C 1.72 2.32 -1.31", "H 1.98 1.36 1.85", "H 3.24 1.72 0.67", "H 2.13 3.00 1.18", "H 1.73 3.39 -1.09", "H 2.74 2.05 -1.62", "H 1.06 2.14 -2.16", "H -2.68 0.83 0.33", "H -2.40 -1.04 -1.23", "Ta -0.15 -0.21 -3.91", "Ta -2.27 1.37 -2.22", "H -0.27 6.18 -0.16", "O -3.13 8.38 -2.93", "O -1.72 0.92 -3.98", "O 2.92 -3.72 -3.20", "O 0.59 4.29 -3.39", "O -0.48 6.75 -2.99", "O 0.30 -1.90 -3.18", "O -5.40 8.85 -1.32", "O 1.34 0.74 -4.42", "O -1.47 3.09 -2.03", "O -3.01 -0.59 -1.89", "O -0.30 5.28 -0.52", "O 3.91 1.95 -4.35", "Ta -0.82 4.85 -2.28", "H -5.76 7.94 -1.35", "O -4.02 1.84 -2.66", "Ta -2.32 7.05 -3.83", "Ta 1.31 -3.35 -4.06", "O -2.55 5.41 -2.85", "H -6.85 5.60 -1.85"]}, "run_times": ["the ground state of a slab in VASP, in PBEsol and then r²SCAN and then HSE06, with its answer to a field (138 atoms): 1,501 s on 16 vCPUs (AMD EPYC).", "a core hole of a slab in VASP, in PBEsol and then r²SCAN and then HSE06, 5 runs (138 atoms): 904 to 1,240 s each on 16 vCPUs (AMD EPYC)."]}